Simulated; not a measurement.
{"material": "amorphous Mg₀.₆Ti₀.₄O₁.₄ on GaN", "family": "amorphous insulators on GaN and silicon carbide", "design": {"channel": "GaN", "host": "Mg", "guest": "Ti", "share": 0.4, "nitrogen": 0}, "what": "one periodic stack of amorphous Mg₀.₆Ti₀.₄O₁.₄ and GaN(0001), with two interfaces", "formula": "Ga120Mg30Ti20H18N120O79", "method": "Quenched from the melt with the learned potential PET-MAD, and partly relaxed in r²SCAN with the channel's inner planes held. The barriers use this stack's line-up, HSE06 edges for the channel, and dielectric-dependent PBE0 edges for the vibrating glass. The channel is two mirrored halves, whose backs are capped with hydrogen and face each other across a gap.", "check_against_measurements": {"summary": "Barriers for holes were compared with 18 photoemission values from three groups, mostly of simple oxides on GaN. A change of insulator within one group's values was 0.63 eV off, against 1.03 eV for predicting no change, but among the metal oxides alone it was hardly better than predicting no change. Barriers for electrons failed the same check (1.6 eV off, no better than no change), and oxynitrides, the interface's own dipole and the other properties are unchecked.", "properties": {"barrier for holes": {"bar": "missed, with an error in a change of 0.63 eV, where 0.5 was allowed and predicting no change gives 1.03", "least_change_taken_as_resolved": "0.65 eV"}}, "failed": {"barrier for electrons": "an error in a change of 1.63 eV, against a bar of 0.50 and 1.60 for predicting no change"}}, "known_limit": "Against 12 measured cases on GaN and SiC, ten of this method's conduction edges were within about 0.8 eV, as often high as low. MgO's was about 3 eV too low, and that of an oxide of Al and Ti 1.5 eV too high. So a change in the barrier for electrons between insulators was no better than predicting none.", "caveats": ["By our own rule, a cell is partly crystallised if its cations' strongest Bragg peak is over half a perfect crystal's. Glassy ones have 0.15 to 0.4 of it, and some lie between.", "The hybrid's gaps of these glasses can miss those of real films by about 2 eV either way. Silica's is 9.9 eV against a measured 8.9 (Afanas'ev and Stesmans, 2000), and MgO's barriers on GaN are 2.3 eV for holes and 0.1 for electrons, against a measured 1.2 and 2.8 (Supardan and colleagues, 2019)."], "why_null": "On GaN, this method put the conduction edge about 3 eV too low for MgO, and 1.5 eV too high for an oxide of Al and Ti, so it gives no barrier for electrons for insulators like those.", "against_photoemission": "This very pair wasn't compared. In the check's MgO on GaN, the insulator's conduction edge over the channel's valence edge is 2.91 eV below one group's measured value, and the barrier for holes is 1.12 eV above one group's measured value. This design may miss by another amount.", "quench_ps": 13.8, "partly_crystallised": false, "strongest_bragg_peak_of_the_cations": 0.351, "barriers_ev": {"electrons": null, "holes": 1.299}, "r2scan_gap_at_one_k_point_ev": 2.254, "largest_force_left_ev_angstrom": 0.113, "structure_from_learned_potential": {"lattice_angstrom": [[9.567, 5.524, 0.0], [-9.567, 5.524, 0.0], [0.0, 0.0, 46.175]], "sites_fractional": [["Ga", 0.9995, 0.5044, 0.6067], ["Ga", 0.1641, 0.8347, 0.6068], ["Ga", 0.0016, 0.0015, 0.6071], ["Ga", 0.1697, 0.336, 0.6075], ["Ga", 0.3326, 0.6675, 0.6106], ["Ga", 0.333, 0.1687, 0.6066], ["Ga", 0.4957, 0.4999, 0.6084], ["Ga", 0.665, 0.8378, 0.6074], ["Ga", 0.4984, 0.0016, 0.6064], ["Ga", 0.6641, 0.334, 0.609], ["Ga", 0.8333, 0.6705, 0.6081], ["Ga", 0.8304, 0.1674, 0.6081], ["N", 0.1683, 0.6695, 0.594], ["N", 0.3318, 0.0009, 0.5935], ["N", 0.1668, 0.1686, 0.5931], ["N", 0.3327, 0.5026, 0.5936], ["N", 0.4969, 0.8335, 0.5939], ["N", 0.4997, 0.3356, 0.5938], ["N", 0.6639, 0.6685, 0.5948], ["N", 0.8341, 0.0027, 0.5939], ["N", 0.6664, 0.1696, 0.5935], ["N", 0.8302, 0.5011, 0.594], ["N", 0.998, 0.8344, 0.5927], ["N", 0.9995, 0.3348, 0.5949], ["Ga", 0.1678, 0.6672, 0.5517], ["Ga", 0.3331, 0.0, 0.5512], ["Ga", 0.1667, 0.167, 0.5512], ["Ga", 0.3335, 0.5007, 0.5517], ["Ga", 0.499, 0.8325, 0.5517], ["Ga", 0.5004, 0.334, 0.5516], ["Ga", 0.6662, 0.6667, 0.552], ["Ga", 0.8335, 0.0004, 0.5516], ["Ga", 0.667, 0.1675, 0.5515], ["Ga", 0.8325, 0.5, 0.5517], ["Ga", 0.9995, 0.8333, 0.5511], ["Ga", 0.0, 0.3333, 0.5519], ["N", 0.0, 0.5, 0.5375], ["N", 0.1667, 0.8333, 0.5375], ["N", 0.0, 0.0, 0.5375], ["N", 0.1667, 0.3333, 0.5375], ["N", 0.3333, 0.6667, 0.5375], ["N", 0.3333, 0.1667, 0.5375], ["N", 0.5, 0.5, 0.5375], ["N", 0.6667, 0.8333, 0.5375], ["N", 0.5, 0.0, 0.5375], ["N", 0.6667, 0.3333, 0.5375], ["N", 0.8333, 0.6667, 0.5375], ["N", 0.8333, 0.1667, 0.5375], ["Ga", 0.0, 0.5, 0.4951], ["Ga", 0.1667, 0.8333, 0.4951], ["Ga", 0.0, 0.0, 0.4951], ["Ga", 0.1667, 0.3333, 0.4951], ["Ga", 0.3333, 0.6667, 0.4951], ["Ga", 0.3333, 0.1667, 0.4951], ["Ga", 0.5, 0.5, 0.4951], ["Ga", 0.6667, 0.8333, 0.4951], ["Ga", 0.5, 0.0, 0.4951], ["Ga", 0.6667, 0.3333, 0.4951], ["Ga", 0.8333, 0.6667, 0.4951], ["Ga", 0.8333, 0.1667, 0.4951], ["N", 0.1667, 0.6667, 0.4813], ["N", 0.3333, 1.0, 0.4813], ["N", 0.1667, 0.1667, 0.4813], ["N", 0.3333, 0.5, 0.4813], ["N", 0.5, 0.8333, 0.4813], ["N", 0.5, 0.3333, 0.4813], ["N", 0.6667, 0.6667, 0.4813], ["N", 0.8333, 1.0, 0.4813], ["N", 0.6667, 0.1667, 0.4813], ["N", 0.8333, 0.5, 0.4813], ["N", 0.0, 0.8333, 0.4813], ["N", 1.0, 0.3333, 0.4813], ["Ga", 0.1667, 0.6667, 0.4389], ["Ga", 0.3333, 1.0, 0.4389], ["Ga", 0.1667, 0.1667, 0.4389], ["Ga", 0.3333, 0.5, 0.4389], ["Ga", 0.5, 0.8333, 0.4389], ["Ga", 0.5, 0.3333, 0.4389], ["Ga", 0.6667, 0.6667, 0.4389], ["Ga", 0.8333, 1.0, 0.4389], ["Ga", 0.6667, 0.1667, 0.4389], ["Ga", 0.8333, 0.5, 0.4389], ["Ga", 0.0, 0.8333, 0.4389], ["Ga", 1.0, 0.3333, 0.4389], ["N", 0.0, 0.5, 0.425], ["N", 0.1667, 0.8333, 0.425], ["N", 0.0, 0.0, 0.425], ["N", 0.1667, 0.3333, 0.425], ["N", 0.3333, 0.6667, 0.425], ["N", 0.3333, 0.1667, 0.425], ["N", 0.5, 0.5, 0.425], ["N", 0.6667, 0.8333, 0.425], ["N", 0.5, 0.0, 0.425], ["N", 0.6667, 0.3333, 0.425], ["N", 0.8333, 0.6667, 0.425], ["N", 0.8333, 0.1667, 0.425], ["Ga", 0.0, 0.5, 0.3826], ["Ga", 0.1667, 0.8333, 0.3826], ["Ga", 0.0, 0.0, 0.3826], ["Ga", 0.1667, 0.3333, 0.3826], ["Ga", 0.3333, 0.6667, 0.3826], ["Ga", 0.3333, 0.1667, 0.3826], ["Ga", 0.5, 0.5, 0.3826], ["Ga", 0.6667, 0.8333, 0.3826], ["Ga", 0.5, 0.0, 0.3826], ["Ga", 0.6667, 0.3333, 0.3826], ["Ga", 0.8333, 0.6667, 0.3826], ["Ga", 0.8333, 0.1667, 0.3826], ["N", 0.1667, 0.6667, 0.3688], ["N", 0.3333, 1.0, 0.3688], ["N", 0.1667, 0.1667, 0.3688], ["N", 0.3333, 0.5, 0.3688], ["N", 0.5, 0.8333, 0.3688], ["N", 0.5, 0.3333, 0.3688], ["N", 0.6667, 0.6667, 0.3688], ["N", 0.8333, 1.0, 0.3688], ["N", 0.6667, 0.1667, 0.3688], ["N", 0.8333, 0.5, 0.3688], ["N", 0.0, 0.8333, 0.3688], ["N", 1.0, 0.3333, 0.3688], ["H", 0.3333, 1.0, 0.3467], ["H", 0.1667, 0.1667, 0.3467], ["H", 0.3333, 0.5, 0.3467], ["H", 0.5, 0.8333, 0.3467], ["H", 0.6667, 0.6667, 0.3467], ["H", 0.6667, 0.1667, 0.3467], ["H", 0.8333, 0.5, 0.3467], ["H", 0.0, 0.8333, 0.3467], ["H", 1.0, 0.3333, 0.3467], ["Ga", 0.0014, 0.5019, 0.0016], ["Ga", 0.1707, 0.8377, 0.9986], ["Ga", 0.0025, 0.0011, 0.998], ["Ga", 0.1668, 0.3355, 0.0002], ["Ga", 0.3321, 0.6711, 0.0012], ["Ga", 0.3341, 0.1718, 0.9996], ["Ga", 0.5012, 0.5024, 0.0015], ["Ga", 0.6689, 0.8334, 0.0018], ["Ga", 0.5028, 0.0022, 0.0006], ["Ga", 0.6649, 0.331, 0.9991], ["Ga", 0.8333, 0.6638, 0.0009], ["Ga", 0.8336, 0.1655, 0.0015], ["N", 0.1662, 0.6712, 0.0143], ["N", 0.3361, 0.0049, 0.013], ["N", 0.1664, 0.1685, 0.0134], ["N", 0.3324, 0.5027, 0.014], ["N", 0.5014, 0.835, 0.0146], ["N", 0.5004, 0.3354, 0.0139], ["N", 0.6675, 0.6667, 0.0144], ["N", 0.837, 0.9988, 0.0143], ["N", 0.6677, 0.1671, 0.0144], ["N", 0.8321, 0.4963, 0.0144], ["N", 0.0028, 0.8352, 0.013], ["N", 0.0006, 0.3335, 0.014], ["Ga", 0.1666, 0.6678, 0.0565], ["Ga", 0.3335, 0.0006, 0.0558], ["Ga", 0.1663, 0.1664, 0.0559], ["Ga", 0.333, 0.5002, 0.0564], ["Ga", 0.5003, 0.8338, 0.0566], ["Ga", 0.5003, 0.3332, 0.0562], ["Ga", 0.6671, 0.6667, 0.0566], ["Ga", 0.8346, 0.9997, 0.0564], ["Ga", 0.6667, 0.167, 0.0563], ["Ga", 0.8327, 0.4991, 0.0563], ["Ga", 0.0009, 0.8341, 0.0556], ["Ga", 0.0003, 0.3333, 0.0564], ["N", 0.0, 0.5, 0.0701], ["N", 0.1667, 0.8333, 0.0701], ["N", 0.0, 0.0, 0.0701], ["N", 0.1667, 0.3333, 0.0701], ["N", 0.3333, 0.6667, 0.0701], ["N", 0.3333, 0.1667, 0.0701], ["N", 0.5, 0.5, 0.0701], ["N", 0.6667, 0.8333, 0.0701], ["N", 0.5, 0.0, 0.0701], ["N", 0.6667, 0.3333, 0.0701], ["N", 0.8333, 0.6667, 0.0701], ["N", 0.8333, 0.1667, 0.0701], ["Ga", 0.0, 0.5, 0.1125], ["Ga", 0.1667, 0.8333, 0.1125], ["Ga", 0.0, 0.0, 0.1125], ["Ga", 0.1667, 0.3333, 0.1125], ["Ga", 0.3333, 0.6667, 0.1125], ["Ga", 0.3333, 0.1667, 0.1125], ["Ga", 0.5, 0.5, 0.1125], ["Ga", 0.6667, 0.8333, 0.1125], ["Ga", 0.5, 0.0, 0.1125], ["Ga", 0.6667, 0.3333, 0.1125], ["Ga", 0.8333, 0.6667, 0.1125], ["Ga", 0.8333, 0.1667, 0.1125], ["N", 0.1667, 0.6667, 0.1264], ["N", 0.3333, 1.0, 0.1264], ["N", 0.1667, 0.1667, 0.1264], ["N", 0.3333, 0.5, 0.1264], ["N", 0.5, 0.8333, 0.1264], ["N", 0.5, 0.3333, 0.1264], ["N", 0.6667, 0.6667, 0.1264], ["N", 0.8333, 1.0, 0.1264], ["N", 0.6667, 0.1667, 0.1264], ["N", 0.8333, 0.5, 0.1264], ["N", 0.0, 0.8333, 0.1264], ["N", 1.0, 0.3333, 0.1264], ["Ga", 0.1667, 0.6667, 0.1687], ["Ga", 0.3333, 1.0, 0.1687], ["Ga", 0.1667, 0.1667, 0.1687], ["Ga", 0.3333, 0.5, 0.1687], ["Ga", 0.5, 0.8333, 0.1687], ["Ga", 0.5, 0.3333, 0.1687], ["Ga", 0.6667, 0.6667, 0.1687], ["Ga", 0.8333, 1.0, 0.1687], ["Ga", 0.6667, 0.1667, 0.1687], ["Ga", 0.8333, 0.5, 0.1687], ["Ga", 0.0, 0.8333, 0.1687], ["Ga", 1.0, 0.3333, 0.1687], ["N", 0.0, 0.5, 0.1826], ["N", 0.1667, 0.8333, 0.1826], ["N", 0.0, 0.0, 0.1826], ["N", 0.1667, 0.3333, 0.1826], ["N", 0.3333, 0.6667, 0.1826], ["N", 0.3333, 0.1667, 0.1826], ["N", 0.5, 0.5, 0.1826], ["N", 0.6667, 0.8333, 0.1826], ["N", 0.5, 0.0, 0.1826], ["N", 0.6667, 0.3333, 0.1826], ["N", 0.8333, 0.6667, 0.1826], ["N", 0.8333, 0.1667, 0.1826], ["Ga", 0.0, 0.5, 0.225], ["Ga", 0.1667, 0.8333, 0.225], ["Ga", 0.0, 0.0, 0.225], ["Ga", 0.1667, 0.3333, 0.225], ["Ga", 0.3333, 0.6667, 0.225], ["Ga", 0.3333, 0.1667, 0.225], ["Ga", 0.5, 0.5, 0.225], ["Ga", 0.6667, 0.8333, 0.225], ["Ga", 0.5, 0.0, 0.225], ["Ga", 0.6667, 0.3333, 0.225], ["Ga", 0.8333, 0.6667, 0.225], ["Ga", 0.8333, 0.1667, 0.225], ["N", 0.1667, 0.6667, 0.2388], ["N", 0.3333, 1.0, 0.2388], ["N", 0.1667, 0.1667, 0.2388], ["N", 0.3333, 0.5, 0.2388], ["N", 0.5, 0.8333, 0.2388], ["N", 0.5, 0.3333, 0.2388], ["N", 0.6667, 0.6667, 0.2388], ["N", 0.8333, 1.0, 0.2388], ["N", 0.6667, 0.1667, 0.2388], ["N", 0.8333, 0.5, 0.2388], ["N", 0.0, 0.8333, 0.2388], ["N", 1.0, 0.3333, 0.2388], ["H", 0.3333, 1.0, 0.2609], ["H", 0.1667, 0.1667, 0.2609], ["H", 0.3333, 0.5, 0.2609], ["H", 0.5, 0.8333, 0.2609], ["H", 0.6667, 0.6667, 0.2609], ["H", 0.6667, 0.1667, 0.2609], ["H", 0.8333, 0.5, 0.2609], ["H", 0.0, 0.8333, 0.2609], ["H", 1.0, 0.3333, 0.2609], ["O", 0.838, 0.6803, 0.6479], ["Ti", 0.0046, 0.9721, 0.8822], ["O", 0.6368, 0.1671, 0.8073], ["Mg", 0.2024, 0.8455, 0.7204], ["O", 0.0072, 0.1754, 0.7442], ["O", 0.0001, 0.5198, 0.6469], ["O", 0.8873, 0.4039, 0.7509], ["O", 0.6132, 0.3758, 0.7837], ["Ti", 0.6695, 0.9865, 0.9435], ["O", 0.7975, 0.0089, 0.8072], ["O", 0.6744, 0.4375, 0.8435], ["O", 0.8676, 0.5362, 0.9052], ["Mg", 0.6365, 0.8808, 0.8806], ["O", 0.4019, 0.1695, 0.8542], ["Ti", 0.5333, 0.0118, 0.728], ["Ti", 0.0567, 0.5637, 0.7705], ["O", 0.1701, 0.5076, 0.7515], ["Ti", 0.3273, 0.3426, 0.6731], ["O", 0.1688, 0.1624, 0.6925], ["O", 0.4261, 0.3225, 0.9109], ["O", 0.0145, 0.3469, 0.9149], ["O", 0.0834, 0.0109, 0.8474], ["O", 0.478, 0.3202, 0.6903], ["O", 0.3219, 0.5139, 0.9173], ["O", 0.6551, 0.2494, 0.8958], ["Mg", 0.479, 0.6756, 0.9421], ["O", 0.9208, 0.5199, 0.8007], ["Mg", 0.0006, 0.1831, 0.6688], ["O", 0.0092, 0.4985, 0.9613], ["O", 0.8185, 0.1609, 0.6489], ["O", 0.5663, 0.8963, 0.6994], ["Mg", 0.329, 0.4758, 0.7388], ["O", 0.6628, 0.3267, 0.9598], ["O", 0.5142, 0.998, 0.9599], ["O", 0.3338, 0.6523, 0.6496], ["O", 0.823, 0.892, 0.8693], ["O", 0.5109, 0.0171, 0.6466], ["Mg", 0.6806, 0.7378, 0.7307], ["Mg", 0.005, 0.3425, 0.7304], ["O", 0.6201, 0.0207, 0.8576], ["Mg", 0.8807, 0.9095, 0.8269], ["O", 0.7762, 0.0414, 0.9102], ["O", 0.1831, 0.592, 0.8581], ["Mg", 0.9886, 0.8363, 0.7658], ["Ti", 0.4859, 0.1739, 0.6739], ["Ti", 0.3501, 0.3667, 0.9399], ["O", 0.3307, 0.1622, 0.6472], ["Ti", 0.3354, 0.8422, 0.9333], ["O", 0.9304, 0.7858, 0.8063], ["Mg", 0.8289, 0.4867, 0.945], ["Ti", 0.6456, 0.006, 0.6676], ["O", 0.3734, 0.8615, 0.7417], ["Mg", 0.8271, 0.84, 0.6695], ["O", 0.6764, 0.0634, 0.753], ["Mg", 0.8325, 0.0391, 0.765], ["O", 0.6637, 0.6831, 0.6909], ["O", 0.3415, 0.1276, 0.7965], ["Ti", 0.3432, 0.164, 0.7591], ["Mg", 0.6849, 0.2553, 0.7675], ["O", 0.3235, 0.6849, 0.9614], ["O", 0.3697, 0.0097, 0.9145], ["Mg", 0.9983, 0.1641, 0.9367], ["O", 0.1797, 0.3298, 0.6476], ["Mg", 0.253, 0.0198, 0.8311], ["Ti", 0.7715, 0.4223, 0.8739], ["Mg", 0.2087, 0.0384, 0.9327], ["O", 0.1881, 0.8628, 0.9578], ["Mg", 0.5245, 0.2193, 0.9303], ["O", 0.4831, 0.4874, 0.6487], ["O", 0.9285, 0.6213, 0.8522], ["Ti", 0.1337, 0.4931, 0.9354], ["Mg", 0.6653, 0.5168, 0.6716], ["O", 0.0199, 0.0022, 0.9576], ["Mg", 0.4793, 0.0697, 0.8748], ["O", 0.1213, 0.1343, 0.9045], ["O", 0.3299, 0.0188, 0.6916], ["O", 0.0465, 0.8577, 0.9044], ["O", 0.6635, 0.8587, 0.6478], ["Ti", 0.163, 0.9951, 0.6694], ["Mg", 0.4998, 0.673, 0.6708], ["O", 0.7264, 0.5984, 0.7477], ["O", 0.6601, 0.6133, 0.8059], ["Ti", 0.639, 0.0162, 0.8181], ["O", 0.8796, 0.3538, 0.86], ["Mg", 0.3101, 0.2522, 0.8752], ["O", 0.0426, 0.6992, 0.7507], ["O", 0.4942, 0.1521, 0.7441], ["O", 0.1685, 0.3417, 0.9587], ["O", 0.8679, 0.8972, 0.7469], ["O", 0.4502, 0.7141, 0.8605], ["Ti", 0.9991, 0.6613, 0.6699], ["Mg", 0.8229, 0.2174, 0.8908], ["Ti", 0.582, 0.5156, 0.7729], ["O", 0.656, 0.8306, 0.9611], ["O", 0.6545, 0.3278, 0.6491], ["O", 0.2951, 0.4059, 0.8599], ["O", 0.3238, 0.4743, 0.6959], ["Mg", 0.8305, 0.3408, 0.6715], ["O", 0.0122, 0.0069, 0.6471], ["Mg", 0.0141, 0.5079, 0.8357], ["O", 0.8382, 0.6514, 0.962], ["Ti", 0.3087, 0.5505, 0.8761], ["Ti", 0.8203, 0.5976, 0.8183], ["O", 0.9993, 0.3451, 0.6896], ["Ti", 0.3275, 0.7513, 0.8334], ["Mg", 0.9786, 0.8115, 0.9446], ["O", 0.8258, 0.1318, 0.9621], ["O", 0.2065, 0.6541, 0.8008], ["O", 0.1285, 0.6733, 0.6941], ["O", 0.6316, 0.1528, 0.693], ["Mg", 0.3895, 0.7336, 0.7698], ["O", 0.5029, 0.8404, 0.9172], ["O", 0.3007, 0.8823, 0.8482], ["Mg", 0.8539, 0.5462, 0.7313], ["O", 0.0366, 0.8686, 0.6956], ["O", 0.4969, 0.6402, 0.7555], ["Mg", 0.1665, 0.5167, 0.6727], ["O", 0.8818, 0.0143, 0.6949], ["Ti", 0.014, 0.0438, 0.7215], ["Mg", 0.5303, 0.2668, 0.82], ["O", 0.8379, 0.521, 0.6904], ["O", 0.4772, 0.8485, 0.8065], ["O", 0.1394, 0.8394, 0.6465], ["O", 0.4835, 0.5102, 0.9608], ["O", 0.1925, 0.6782, 0.915], ["O", 0.1638, 0.0123, 0.7471], ["O", 0.3815, 0.3489, 0.7577], ["Mg", 0.0469, 0.6868, 0.8878], ["O", 0.3357, 0.2007, 0.9592]]}, "structure_after_r2scan": {"lattice_angstrom": [[9.567, 5.524, 0.0], [-9.567, 5.524, 0.0], [0.0, 0.0, 46.175]], "sites_fractional": [["Ga", 0.0018, 0.5043, 0.6068], ["Ga", 0.1662, 0.8347, 0.6067], ["Ga", 0.0042, 0.0017, 0.6072], ["Ga", 0.1722, 0.3359, 0.6078], ["Ga", 0.3351, 0.6671, 0.6105], ["Ga", 0.3352, 0.1687, 0.6065], ["Ga", 0.498, 0.4995, 0.6085], ["Ga", 0.6673, 0.8377, 0.6074], ["Ga", 0.5006, 0.0016, 0.6064], ["Ga", 0.6667, 0.3342, 0.6089], ["Ga", 0.8359, 0.6705, 0.6082], ["Ga", 0.8329, 0.1674, 0.6081], ["N", 0.1705, 0.6696, 0.5941], ["N", 0.334, 0.001, 0.5935], ["N", 0.1691, 0.1687, 0.5932], ["N", 0.3349, 0.5023, 0.5937], ["N", 0.4993, 0.8339, 0.594], ["N", 0.5019, 0.3354, 0.5939], ["N", 0.6663, 0.6685, 0.5949], ["N", 0.8364, 0.0028, 0.594], ["N", 0.6687, 0.1695, 0.5936], ["N", 0.8327, 0.5013, 0.5941], ["N", 0.0003, 0.8347, 0.5928], ["N", 0.002, 0.3349, 0.595], ["Ga", 0.1681, 0.6673, 0.5518], ["Ga", 0.3333, 0.0001, 0.5512], ["Ga", 0.1669, 0.1671, 0.5513], ["Ga", 0.3338, 0.5007, 0.5518], ["Ga", 0.4992, 0.8326, 0.5518], ["Ga", 0.5007, 0.3341, 0.5517], ["Ga", 0.6665, 0.6667, 0.5521], ["Ga", 0.8338, 0.0004, 0.5516], ["Ga", 0.6673, 0.1676, 0.5515], ["Ga", 0.8328, 0.5001, 0.5518], ["Ga", 0.9997, 0.8334, 0.5512], ["Ga", 0.0004, 0.3333, 0.552], ["N", 0.0, 0.5, 0.5375], ["N", 0.1667, 0.8333, 0.5375], ["N", 0.0, 0.0, 0.5375], ["N", 0.1667, 0.3333, 0.5375], ["N", 0.3333, 0.6667, 0.5375], ["N", 0.3333, 0.1667, 0.5375], ["N", 0.5, 0.5, 0.5375], ["N", 0.6667, 0.8333, 0.5375], ["N", 0.5, 0.0, 0.5375], ["N", 0.6667, 0.3333, 0.5375], ["N", 0.8333, 0.6667, 0.5375], ["N", 0.8333, 0.1667, 0.5375], ["Ga", 0.0, 0.5, 0.4951], ["Ga", 0.1667, 0.8333, 0.4951], ["Ga", 0.0, 0.0, 0.4951], ["Ga", 0.1667, 0.3333, 0.4951], ["Ga", 0.3333, 0.6667, 0.4951], ["Ga", 0.3333, 0.1667, 0.4951], ["Ga", 0.5, 0.5, 0.4951], ["Ga", 0.6667, 0.8333, 0.4951], ["Ga", 0.5, 0.0, 0.4951], ["Ga", 0.6667, 0.3333, 0.4951], ["Ga", 0.8333, 0.6667, 0.4951], ["Ga", 0.8333, 0.1667, 0.4951], ["N", 0.1667, 0.6667, 0.4813], ["N", 0.3333, 1.0, 0.4813], ["N", 0.1667, 0.1667, 0.4813], ["N", 0.3333, 0.5, 0.4813], ["N", 0.5, 0.8333, 0.4813], ["N", 0.5, 0.3333, 0.4813], ["N", 0.6667, 0.6667, 0.4813], ["N", 0.8333, 1.0, 0.4813], ["N", 0.6667, 0.1667, 0.4813], ["N", 0.8333, 0.5, 0.4813], ["N", 0.0, 0.8333, 0.4813], ["N", 1.0, 0.3333, 0.4813], ["Ga", 0.1667, 0.6667, 0.4389], ["Ga", 0.3333, 1.0, 0.4389], ["Ga", 0.1667, 0.1667, 0.4389], ["Ga", 0.3333, 0.5, 0.4389], ["Ga", 0.5, 0.8333, 0.4389], ["Ga", 0.5, 0.3333, 0.4389], ["Ga", 0.6667, 0.6667, 0.4389], ["Ga", 0.8333, 1.0, 0.4389], ["Ga", 0.6667, 0.1667, 0.4389], ["Ga", 0.8333, 0.5, 0.4389], ["Ga", 0.0, 0.8333, 0.4389], ["Ga", 1.0, 0.3333, 0.4389], ["N", 0.0, 0.5, 0.425], ["N", 0.1667, 0.8333, 0.425], ["N", 0.0, 0.0, 0.425], ["N", 0.1667, 0.3333, 0.425], ["N", 0.3333, 0.6667, 0.425], ["N", 0.3333, 0.1667, 0.425], ["N", 0.5, 0.5, 0.425], ["N", 0.6667, 0.8333, 0.425], ["N", 0.5, 0.0, 0.425], ["N", 0.6667, 0.3333, 0.425], ["N", 0.8333, 0.6667, 0.425], ["N", 0.8333, 0.1667, 0.425], ["Ga", 0.0, 0.5, 0.3826], ["Ga", 0.1667, 0.8333, 0.3826], ["Ga", 0.0, 0.0, 0.3826], ["Ga", 0.1667, 0.3333, 0.3826], ["Ga", 0.3333, 0.6667, 0.3826], ["Ga", 0.3333, 0.1667, 0.3826], ["Ga", 0.5, 0.5, 0.3826], ["Ga", 0.6667, 0.8333, 0.3826], ["Ga", 0.5, 0.0, 0.3826], ["Ga", 0.6667, 0.3333, 0.3826], ["Ga", 0.8333, 0.6667, 0.3826], ["Ga", 0.8333, 0.1667, 0.3826], ["N", 0.1667, 0.6667, 0.3688], ["N", 0.3333, 1.0, 0.3688], ["N", 0.1667, 0.1667, 0.3688], ["N", 0.3333, 0.5, 0.3688], ["N", 0.5, 0.8333, 0.3688], ["N", 0.5, 0.3333, 0.3688], ["N", 0.6667, 0.6667, 0.3688], ["N", 0.8333, 1.0, 0.3688], ["N", 0.6667, 0.1667, 0.3688], ["N", 0.8333, 0.5, 0.3688], ["N", 0.0, 0.8333, 0.3688], ["N", 1.0, 0.3333, 0.3688], ["H", 0.3333, 1.0, 0.3467], ["H", 0.1667, 0.1667, 0.3467], ["H", 0.3333, 0.5, 0.3467], ["H", 0.5, 0.8333, 0.3467], ["H", 0.6667, 0.6667, 0.3467], ["H", 0.6667, 0.1667, 0.3467], ["H", 0.8333, 0.5, 0.3467], ["H", 0.0, 0.8333, 0.3467], ["H", 1.0, 0.3333, 0.3467], ["Ga", 0.0003, 0.4984, 0.0008], ["Ga", 0.1683, 0.8346, 0.9983], ["Ga", 0.0003, 0.9985, 0.9983], ["Ga", 0.1652, 0.3326, 0.9994], ["Ga", 0.3306, 0.6689, 0.0005], ["Ga", 0.3318, 0.1685, 0.9995], ["Ga", 0.4987, 0.4989, 0.0004], ["Ga", 0.6665, 0.8302, 0.0017], ["Ga", 0.5012, 0.9996, 0.9999], ["Ga", 0.662, 0.3276, 0.9992], ["Ga", 0.8311, 0.6599, 0.0008], ["Ga", 0.8306, 0.1621, 0.0007], ["N", 0.1646, 0.6682, 0.0139], ["N", 0.3344, 0.0019, 0.0127], ["N", 0.1647, 0.1664, 0.0134], ["N", 0.331, 0.5004, 0.0134], ["N", 0.4994, 0.8326, 0.0144], ["N", 0.4982, 0.333, 0.0138], ["N", 0.6651, 0.6632, 0.0141], ["N", 0.8345, 0.9962, 0.0141], ["N", 0.6658, 0.1641, 0.0142], ["N", 0.8312, 0.493, 0.0142], ["N", 0.0008, 0.8322, 0.013], ["N", 0.9989, 0.3299, 0.0136], ["Ga", 0.1663, 0.6674, 0.0562], ["Ga", 0.3335, 0.0003, 0.0556], ["Ga", 0.1661, 0.1665, 0.0558], ["Ga", 0.3328, 0.5, 0.056], ["Ga", 0.4998, 0.8336, 0.0564], ["Ga", 0.5, 0.3332, 0.056], ["Ga", 0.6665, 0.6661, 0.0564], ["Ga", 0.8342, 0.9996, 0.0562], ["Ga", 0.6665, 0.1666, 0.0562], ["Ga", 0.8328, 0.4986, 0.0562], ["Ga", 0.0006, 0.8337, 0.0555], ["Ga", 0.0, 0.3328, 0.0561], ["N", 0.0, 0.5, 0.0701], ["N", 0.1667, 0.8333, 0.0701], ["N", 0.0, 0.0, 0.0701], ["N", 0.1667, 0.3333, 0.0701], ["N", 0.3333, 0.6667, 0.0701], ["N", 0.3333, 0.1667, 0.0701], ["N", 0.5, 0.5, 0.0701], ["N", 0.6667, 0.8333, 0.0701], ["N", 0.5, 0.0, 0.0701], ["N", 0.6667, 0.3333, 0.0701], ["N", 0.8333, 0.6667, 0.0701], ["N", 0.8333, 0.1667, 0.0701], ["Ga", 0.0, 0.5, 0.1125], ["Ga", 0.1667, 0.8333, 0.1125], ["Ga", 0.0, 0.0, 0.1125], ["Ga", 0.1667, 0.3333, 0.1125], ["Ga", 0.3333, 0.6667, 0.1125], ["Ga", 0.3333, 0.1667, 0.1125], ["Ga", 0.5, 0.5, 0.1125], ["Ga", 0.6667, 0.8333, 0.1125], ["Ga", 0.5, 0.0, 0.1125], ["Ga", 0.6667, 0.3333, 0.1125], ["Ga", 0.8333, 0.6667, 0.1125], ["Ga", 0.8333, 0.1667, 0.1125], ["N", 0.1667, 0.6667, 0.1264], ["N", 0.3333, 1.0, 0.1264], ["N", 0.1667, 0.1667, 0.1264], ["N", 0.3333, 0.5, 0.1264], ["N", 0.5, 0.8333, 0.1264], ["N", 0.5, 0.3333, 0.1264], ["N", 0.6667, 0.6667, 0.1264], ["N", 0.8333, 1.0, 0.1264], ["N", 0.6667, 0.1667, 0.1264], ["N", 0.8333, 0.5, 0.1264], ["N", 0.0, 0.8333, 0.1264], ["N", 1.0, 0.3333, 0.1264], ["Ga", 0.1667, 0.6667, 0.1687], ["Ga", 0.3333, 1.0, 0.1687], ["Ga", 0.1667, 0.1667, 0.1687], ["Ga", 0.3333, 0.5, 0.1687], ["Ga", 0.5, 0.8333, 0.1687], ["Ga", 0.5, 0.3333, 0.1687], ["Ga", 0.6667, 0.6667, 0.1687], ["Ga", 0.8333, 1.0, 0.1687], ["Ga", 0.6667, 0.1667, 0.1687], ["Ga", 0.8333, 0.5, 0.1687], ["Ga", 0.0, 0.8333, 0.1687], ["Ga", 1.0, 0.3333, 0.1687], ["N", 0.0, 0.5, 0.1826], ["N", 0.1667, 0.8333, 0.1826], ["N", 0.0, 0.0, 0.1826], ["N", 0.1667, 0.3333, 0.1826], ["N", 0.3333, 0.6667, 0.1826], ["N", 0.3333, 0.1667, 0.1826], ["N", 0.5, 0.5, 0.1826], ["N", 0.6667, 0.8333, 0.1826], ["N", 0.5, 0.0, 0.1826], ["N", 0.6667, 0.3333, 0.1826], ["N", 0.8333, 0.6667, 0.1826], ["N", 0.8333, 0.1667, 0.1826], ["Ga", 0.0, 0.5, 0.225], ["Ga", 0.1667, 0.8333, 0.225], ["Ga", 0.0, 0.0, 0.225], ["Ga", 0.1667, 0.3333, 0.225], ["Ga", 0.3333, 0.6667, 0.225], ["Ga", 0.3333, 0.1667, 0.225], ["Ga", 0.5, 0.5, 0.225], ["Ga", 0.6667, 0.8333, 0.225], ["Ga", 0.5, 0.0, 0.225], ["Ga", 0.6667, 0.3333, 0.225], ["Ga", 0.8333, 0.6667, 0.225], ["Ga", 0.8333, 0.1667, 0.225], ["N", 0.1667, 0.6667, 0.2388], ["N", 0.3333, 1.0, 0.2388], ["N", 0.1667, 0.1667, 0.2388], ["N", 0.3333, 0.5, 0.2388], ["N", 0.5, 0.8333, 0.2388], ["N", 0.5, 0.3333, 0.2388], ["N", 0.6667, 0.6667, 0.2388], ["N", 0.8333, 1.0, 0.2388], ["N", 0.6667, 0.1667, 0.2388], ["N", 0.8333, 0.5, 0.2388], ["N", 0.0, 0.8333, 0.2388], ["N", 1.0, 0.3333, 0.2388], ["H", 0.3333, 1.0, 0.2609], ["H", 0.1667, 0.1667, 0.2609], ["H", 0.3333, 0.5, 0.2609], ["H", 0.5, 0.8333, 0.2609], ["H", 0.6667, 0.6667, 0.2609], ["H", 0.6667, 0.1667, 0.2609], ["H", 0.8333, 0.5, 0.2609], ["H", 0.0, 0.8333, 0.2609], ["H", 1.0, 0.3333, 0.2609], ["O", 0.845, 0.6816, 0.648], ["Ti", 0.007, 0.9677, 0.8805], ["O", 0.6547, 0.1696, 0.8072], ["Mg", 0.2173, 0.8485, 0.7203], ["O", 0.0219, 0.1768, 0.7443], ["O", 0.0054, 0.5208, 0.6469], ["O", 0.9018, 0.4091, 0.7507], ["O", 0.663, 0.4077, 0.789], ["Ti", 0.662, 0.974, 0.9428], ["O", 0.8009, 0.9961, 0.8062], ["O", 0.6817, 0.4355, 0.8452], ["O", 0.8559, 0.5241, 0.9057], ["Mg", 0.6438, 0.865, 0.8801], ["O", 0.4233, 0.1622, 0.854], ["Ti", 0.5538, 0.0239, 0.728], ["Ti", 0.0774, 0.5666, 0.771], ["O", 0.1816, 0.5024, 0.7514], ["Ti", 0.3328, 0.3434, 0.6735], ["O", 0.1781, 0.1641, 0.6924], ["O", 0.4137, 0.3014, 0.9102], ["O", 0.0118, 0.3373, 0.9137], ["O", 0.1319, 0.0274, 0.8526], ["O", 0.4842, 0.322, 0.6904], ["O", 0.3194, 0.5039, 0.9153], ["O", 0.6501, 0.2301, 0.8969], ["Mg", 0.4715, 0.6651, 0.941], ["O", 0.9478, 0.5103, 0.8021], ["Mg", 0.0071, 0.1827, 0.6694], ["O", 0.0047, 0.4877, 0.9605], ["O", 0.824, 0.1604, 0.649], ["O", 0.5814, 0.9058, 0.6999], ["Mg", 0.346, 0.478, 0.7402], ["O", 0.6556, 0.3194, 0.96], ["O", 0.5115, 0.9928, 0.9593], ["O", 0.3399, 0.6517, 0.6495], ["O", 0.8275, 0.8801, 0.8645], ["O", 0.5161, 0.0189, 0.6466], ["Mg", 0.6959, 0.7409, 0.7309], ["Mg", 0.0156, 0.3424, 0.7306], ["O", 0.6404, 0.0201, 0.8592], ["Mg", 0.8098, 0.8314, 0.8218], ["O", 0.7793, 0.0205, 0.9103], ["O", 0.203, 0.5709, 0.8534], ["Mg", 0.0098, 0.8404, 0.7675], ["Ti", 0.4932, 0.1775, 0.6737], ["Ti", 0.3432, 0.3537, 0.9387], ["O", 0.3369, 0.163, 0.647], ["Ti", 0.3246, 0.8289, 0.9327], ["O", 0.94, 0.7677, 0.8069], ["Mg", 0.8244, 0.4759, 0.9456], ["Ti", 0.6516, 0.0079, 0.6671], ["O", 0.3928, 0.8738, 0.7417], ["Mg", 0.8345, 0.8417, 0.6696], ["O", 0.6982, 0.0746, 0.7523], ["Mg", 0.8486, 0.0424, 0.7652], ["O", 0.6717, 0.6853, 0.6911], ["O", 0.3645, 0.1302, 0.7967], ["Ti", 0.3611, 0.1676, 0.7596], ["Mg", 0.709, 0.268, 0.7686], ["O", 0.3207, 0.68, 0.9605], ["O", 0.3605, 0.9967, 0.9142], ["Mg", 0.9859, 0.1493, 0.9356], ["O", 0.1858, 0.3306, 0.6479], ["Mg", 0.2768, 0.0136, 0.831], ["Ti", 0.7667, 0.4038, 0.8757], ["Mg", 0.2014, 0.0294, 0.9328], ["O", 0.1814, 0.8541, 0.9575], ["Mg", 0.5174, 0.2047, 0.9308], ["O", 0.4899, 0.4889, 0.6488], ["O", 0.937, 0.6039, 0.8524], ["Ti", 0.1282, 0.4796, 0.934], ["Mg", 0.6727, 0.5181, 0.6721], ["O", 0.0137, 0.9955, 0.9581], ["Mg", 0.48, 0.0507, 0.8758], ["O", 0.1116, 0.1236, 0.9052], ["O", 0.3376, 0.0216, 0.6914], ["O", 0.0338, 0.8483, 0.9047], ["O", 0.6681, 0.8594, 0.6478], ["Ti", 0.1711, 0.9968, 0.6695], ["Mg", 0.5063, 0.6704, 0.6705], ["O", 0.7378, 0.6, 0.7483], ["O", 0.677, 0.6325, 0.8078], ["Ti", 0.6557, 0.0185, 0.819], ["O", 0.8725, 0.3333, 0.8608], ["Mg", 0.3006, 0.2189, 0.873], ["O", 0.0591, 0.702, 0.7512], ["O", 0.5175, 0.1678, 0.7453], ["O", 0.1644, 0.3342, 0.9578], ["O", 0.8844, 0.8973, 0.7481], ["O", 0.4687, 0.7029, 0.8592], ["Ti", 0.0065, 0.6627, 0.6699], ["Mg", 0.7966, 0.176, 0.8865], ["Ti", 0.6007, 0.5265, 0.7747], ["O", 0.6475, 0.8201, 0.9611], ["O", 0.6602, 0.3295, 0.6491], ["O", 0.3152, 0.3895, 0.8577], ["O", 0.3331, 0.4751, 0.6969], ["Mg", 0.8367, 0.3425, 0.6723], ["O", 0.0183, 0.0081, 0.6472], ["Mg", 0.0158, 0.4852, 0.839], ["O", 0.8358, 0.643, 0.9621], ["Ti", 0.3255, 0.5335, 0.8734], ["Ti", 0.8293, 0.5768, 0.818], ["O", 0.0059, 0.3453, 0.6897], ["Ti", 0.3449, 0.7423, 0.8325], ["Mg", 0.971, 0.807, 0.9452], ["O", 0.817, 0.1225, 0.9615], ["O", 0.2391, 0.6702, 0.7976], ["O", 0.1383, 0.676, 0.6938], ["O", 0.6404, 0.1587, 0.6928], ["Mg", 0.4141, 0.749, 0.7697], ["O", 0.5002, 0.834, 0.9163], ["O", 0.3221, 0.8746, 0.8481], ["Mg", 0.8721, 0.553, 0.7318], ["O", 0.0473, 0.8723, 0.6963], ["O", 0.515, 0.6461, 0.7566], ["Mg", 0.1733, 0.5181, 0.6732], ["O", 0.8928, 0.0134, 0.6958], ["Ti", 0.0261, 0.0429, 0.7218], ["Mg", 0.5472, 0.2664, 0.8211], ["O", 0.8462, 0.5246, 0.6909], ["O", 0.5018, 0.8512, 0.8072], ["O", 0.1448, 0.8412, 0.6465], ["O", 0.4767, 0.4998, 0.9598], ["O", 0.1844, 0.6704, 0.9136], ["O", 0.1825, 0.0163, 0.7477], ["O", 0.412, 0.3592, 0.76], ["Mg", 0.0302, 0.6785, 0.8898], ["O", 0.3304, 0.1912, 0.9592]]}, "definitions": "The barrier for holes is the channel's valence edge less the insulator's, and that for electrons is the insulator's conduction edge less the channel's. By our own rule, the glass's valence edge passes over one filled level for every 20 anions, which in oxides usually puts it 0.2 to 0.7 eV under the highest, and with nitrogen can put it further. Its conduction edge passes over up to as many empty levels that are spread over fewer than ten atoms.", "run_times": ["r²SCAN and HSE06 on the channel's crystal (4 atoms): 11 s on 16 vCPUs (Intel Xeon).", "melt, quench and vibrations of the glass with PET-MAD, 6 runs (120 atoms): 4,976 to 8,808 s each on 4 vCPUs (AMD EPYC).", "r²SCAN relaxation of the glass in the DFT code, 6 runs (120 atoms): 245 to 860 s each on 16 vCPUs (AMD EPYC, Intel Xeon).", "levels of the glass in the DFT code, once with HSE06 and twice with dielectric-dependent PBE0, 6 runs (120 atoms): 356 to 1,437 s each on 16 vCPUs (AMD EPYC, Intel Xeon).", "melt and quench of the insulator on the channel with PET-MAD, 10 runs (297 atoms): 1,451 to 3,775 s each on 16 vCPUs (AMD EPYC).", "r²SCAN relaxation of the stack in the DFT code, 10 runs (387 atoms): 356 to 854 s each on 16 vCPUs (Intel Xeon)."]}